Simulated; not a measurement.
{"title": "On InF₃(01-12), SiHCl(CH₃)₂ hands one H to one In atom, and leaves with one of the surface's halogen atoms", "sort": "barrier of a ligand exchange", "process": "A model of a step in thermal atomic layer etching. Materials and reagents are varied systematically, so this pair needn't be a known or workable etch.", "equation": "F* + SiHCl(CH₃)₂ → H* + SiFCl(CH₃)₂", "notation": "A star marks what is bound to the surface. Each gas is the one written molecule, though some would condense or form dimers, as those of Al and Ga do strongly.", "surface": "InF₃(01-12). The reacting atom is one of the top In atoms, chosen for its low coordination. It starts with 6 F as neighbours, of which no F is terminal. Only paths that hand the ligand to that atom were searched.", "series": [{"series": "On fluorides and fluorinated surfaces, SiHCl(CH₃)₂ hands one H to a metal atom, and leaves with one of the surface's halogen atoms", "what_changes": "the surface", "here": "InF₃(01-12)"}, {"series": "On InF₃(01-12), a reagent hands one H to one In atom, and leaves with one of the surface's halogen atoms", "what_changes": "the reagent", "here": "SiHCl(CH₃)₂"}], "method": {"slab": "The slab was cut from the crystal, at r²SCAN+rVV10's lattice, as a stoichiometric and nonpolar one whose ending the learned potential PET-MAD chose. Both its sides were relaxed in r²SCAN+rVV10 before its lowest atoms were held. As it relaxed, the face rebuilt itself, so that its top octahedra share edges in pairs, and none has a terminal F. For this record DFT relaxed all but the 24 held atoms of the slab's 96 (In₂₄F₇₂), in a periodic cell of 11.46 by 11.74 Å at 61° (1.17 nm²) that is 27.5 Å high.", "dft": "Plane-wave PAW DFT, with a cutoff of 570 eV (around which the plane waves fade out), the Γ point alone, Gaussian smearing of 0.02 eV and a dipole correction. Each gas is one molecule in a box, at the same cutoff. Structures were converged on r²SCAN+rVV10's own forces, to 0.03 eV/Å unless a doubt says otherwise, by our optimiser, in which a learned potential only chooses the next point. Each energy is then a single point with a search for lower electronic states, magnetic ones included. The values in HSE06-D3(BJ), rev-vdW-DF2, RPBE and ωB97M-V are such single points on r²SCAN+rVV10's structures, and not those methods' own minima or saddles. RPBE has no dispersion term, so can put a state that dispersion binds, as it does a large adsorbed molecule, far too high.", "search": "Paths were searched with the potential PET-MAD (PET-MAD-S 1.6, learned from r²SCAN without spin), with D3(BJ) added. From 16 choices of reacting atoms it relaxed 223 poses with the bonds half made, tried to climb from 40 of them to saddles, and drove the bonds from 20 other starts, and found 29 paths, repeats included. The choices were of these sorts: Si goes to a bridging F of the same In atom; Si goes to a bridging F that isn't bonded to that In atom. 6 of the lowest paths were then tried in DFT. The record gives one that runs downhill from the gas if there is one, and otherwise the lowest, preferring those without side reactions. Each saddle has a negative curvature in DFT, and was followed down on both sides. A lower path, or another reaction altogether, may exist. Any barrier between the gas and the path's start wasn't searched for in DFT. Where a path's products lie above its saddle, it was ranked mostly by their energy in the potential. The potential also searched for deeper bound states, from about 30 starts in which the ligand had already passed. In r²SCAN+rVV10, none had a rise to the products over 0.1 eV above the path's largest. DFT relaxed the adsorbed complex from a given start, which came from this gas's other exchange on this surface.", "zero_point_terms": "They are harmonic, from the vibrations of 19 atoms at and around the reacting bonds, with all the others held.", "warnings": "The optimiser's points go through the program's interface for dynamics, which can warn of a trajectory's energy whenever the search jumps to an unrelated structure. A real change of electronic state at a given structure shows against its single point, and is then listed as a doubt."}, "known_errors": ["This sort missed our check against the temperatures at which chlorosilanes begin to exchange Cl for F on fluoride powders, which tests only an order. Over 14 cases, the path's highest point over the free reagent in r²SCAN+rVV10 put 16 of 22 like pairs (73%) in the measured order, where the mark was 75% and chance gives 50%. No other reagent or sort of surface was tested. Si(CH₃)₄, which doesn't react, lay above SiCl₄ on 5 of the 5 fluorides that have both values, where the mark was 5 of 6. No single step's measured barrier was found.", "A search with twice the effort and another seed led DFT to a highest saddle or a product over 0.1 eV lower in 8 of 28 repeated cases (by up to 1.19 eV), and to another sort of outcome in 3. On bare oxides alone, it found a lower one in 4 of 7. A finer k-mesh changed 14 cases' energies by 0.003 eV on average (0.4% of their mean size), and by at most 0.01.", "Molecules and crystals passed our check of the changes between like cases, against measured or tabulated enthalpies, which include the vibrations that these energies lack. r²SCAN+rVV10's mean errors, with their shares of the enthalpies' mean size, were 0.17 eV (5%) for 19 sublimations of halides, 0.10 eV (9%) for 13 gaseous dimers and adducts, 0.31 eV (33%) for 9 gas reactions that each exchange two to four F for Cl (half of it from InF₃ alone) and 0.33 eV (35%) for 4 reactions that form gaseous acetylacetonates. In the first two groups its values mostly lie above the enthalpies. On r²SCAN+rVV10's structures the four shares were 4, 8, 50 and 52% in HSE06-D3(BJ); 11, 10, 39 and 46% in rev-vdW-DF2; 43, 42, 41 and 53% in RPBE; 4, 5, 35 and 24% in ωB97M-V.", "Energies are electronic ones, extrapolated to no smearing, with no zero-point, thermal or entropy terms and no spin–orbit coupling. They hold for this slab and coverage, and the slab's size wasn't varied for this case."], "doubts": ["Some of these results are doubtful; see the notes after them."], "reacting_bonds": {"site_and_mechanism": "Si goes to a bridging F of the same In atom", "bonds_to_form": ["H98–In22", "Si97–F91"], "bonds_to_break": ["Si97–H98"], "bonds_free_to_break_or_stay": ["F91–In22"]}, "outcome": "Three saddles were found on the path. The step's largest rise is from the path's end to the products apart.", "values": [{"quantity": "barrier, with further reactions", "definition": "The energy of saddle 3 less that of intermediate 2. It's the path's largest rise from a minimum to a later saddle. Each method takes its own largest such value, among the sound states that it calculated, so in RPBE it's from the path's start to saddle 3. It isn't that of the equation as written, since other bonds have changed too (in intermediate 2, In23–Cl99 formed, and Si97–Cl99 parted).", "eV": {"r²SCAN+rVV10": 0.38, "HSE06-D3(BJ)": 0.29, "rev-vdW-DF2": 0.32, "RPBE": 0.28, "ωB97M-V": 0.41}, "agreement": "The slab's 4 methods with dispersion span 0.12 eV, or 32% of r²SCAN+rVV10's value.", "zero_point_term_to_add_eV": {"r²SCAN+rVV10": -0.02}}, {"quantity": "saddle's energy from the gas", "definition": "The energy of saddle 3 less that of the reactants apart. It's negative where the saddle lies below the gas's level.", "eV": {"r²SCAN+rVV10": -0.25, "HSE06-D3(BJ)": -0.28, "rev-vdW-DF2": -0.22, "RPBE": 0.5, "ωB97M-V": -0.17}, "agreement": "The slab's 4 methods with dispersion agree on the sign, and span 0.11 eV, or 44% of r²SCAN+rVV10's value. RPBE, without dispersion, has the opposite sign to r²SCAN+rVV10.", "zero_point_term_to_add_eV": {"r²SCAN+rVV10": 0.01}}, {"quantity": "reverse barrier", "definition": "The energy of saddle 3 less that of the path's end. It's the largest such rise on the way back from the path's end.", "eV": {"r²SCAN+rVV10": 0.78, "HSE06-D3(BJ)": 0.77, "rev-vdW-DF2": 0.84, "RPBE": 0.82, "ωB97M-V": 0.88}, "agreement": "The slab's 4 methods with dispersion span 0.11 eV, or 14% of r²SCAN+rVV10's value.", "zero_point_term_to_add_eV": {"r²SCAN+rVV10": 0.02}}, {"quantity": "largest rise", "definition": "Each method's own largest rise from one state to a later one, between the reactants and the products, among the states that it calculated. In r²SCAN+rVV10 it's from the path's end to the products apart.", "eV": {"r²SCAN+rVV10": 0.92, "HSE06-D3(BJ)": 0.87, "rev-vdW-DF2": 0.74, "RPBE": 0.5, "ωB97M-V": 0.9}, "agreement": "The slab's 4 methods with dispersion span 0.18 eV, or 20% of r²SCAN+rVV10's value.", "zero_point_term_to_add_eV": {"r²SCAN+rVV10": -0.03}}, {"quantity": "adsorption energy", "definition": "The energy of the adsorbed complex less that of the reactants apart. It's negative where the gas binds, before it reacts. Only places near the reacting sites were searched.", "eV": {"r²SCAN+rVV10": -0.53, "HSE06-D3(BJ)": -0.51, "rev-vdW-DF2": -0.42, "RPBE": 0.28, "ωB97M-V": -0.47}, "agreement": "The slab's 4 methods with dispersion agree on the sign, and span 0.11 eV, or 21% of r²SCAN+rVV10's value. RPBE, without dispersion, has the opposite sign to r²SCAN+rVV10.", "zero_point_term_to_add_eV": {"r²SCAN+rVV10": 0.04}}, {"quantity": "reaction energy", "definition": "The energy of the products apart less that of the reactants apart. It's negative where the step releases energy. The surface after was relaxed from this path's end, and may not be in its lowest form.", "eV": {"r²SCAN+rVV10": -0.11, "HSE06-D3(BJ)": -0.19, "rev-vdW-DF2": -0.32, "RPBE": -0.3, "ωB97M-V": -0.15}, "agreement": "The slab's 4 methods with dispersion agree on the sign, and span 0.21 eV, or 191% of r²SCAN+rVV10's value. RPBE, without dispersion, has the same sign as r²SCAN+rVV10.", "zero_point_term_to_add_eV": {"r²SCAN+rVV10": -0.04}}, {"quantity": "reaction energy before anything leaves", "definition": "The energy of the path's end less that of the reactants apart.", "eV": {"r²SCAN+rVV10": -1.03, "HSE06-D3(BJ)": -1.06, "rev-vdW-DF2": -1.06, "RPBE": -0.32, "ωB97M-V": -1.05}, "agreement": "The slab's 4 methods with dispersion agree on the sign, and span 0.03 eV, or 3% of r²SCAN+rVV10's value. RPBE, without dispersion, has the same sign as r²SCAN+rVV10.", "zero_point_term_to_add_eV": {"r²SCAN+rVV10": -0.02}}, {"quantity": "desorption energy of what leaves", "definition": "The energy of the products apart less that of the path's end. It includes the surface's relaxation afterwards, and no barrier to it was searched for.", "eV": {"r²SCAN+rVV10": 0.92, "HSE06-D3(BJ)": 0.87, "rev-vdW-DF2": 0.74, "RPBE": 0.01, "ωB97M-V": 0.9}, "agreement": "The slab's 4 methods with dispersion agree on the sign, and span 0.18 eV, or 20% of r²SCAN+rVV10's value.", "zero_point_term_to_add_eV": {"r²SCAN+rVV10": -0.03}}, {"quantity": "reaction energy once the surface has settled", "definition": "The same equation's energy, with the surface after in the lowest form that a separate search found for the ligand on that atom. It was relaxed by DFT, at a cutoff of 570 eV throughout, and no path to it was calculated. This record's doubts don't cover that form. In that form, 1 H lies under the surface, and no way there was calculated. So that state's energy isn't that of binding on top.", "eV": {"r²SCAN+rVV10": -0.21, "rev-vdW-DF2": -0.38, "RPBE": -0.48, "HSE06-D3(BJ)": -0.33, "ωB97M-V": -0.23}, "agreement": "The slab's 4 methods with dispersion agree on the sign, and span 0.17 eV, or 81% of r²SCAN+rVV10's value. RPBE, without dispersion, has the same sign as r²SCAN+rVV10."}], "rate_constants": {"about": "log₁₀ of rates in s⁻¹ over one saddle at one site, by harmonic transition-state theory. Each takes its method's energies, and r²SCAN+rVV10's quantum vibrations of the atoms that the zero-point terms cover, with those under 50 cm⁻¹ raised to that. The spread is that of the methods with dispersion. It isn't the whole error, since tunnelling, other paths, anharmonic motion and the other atoms' entropy are left out. None is given where a barrier is too low for the theory, or from a molecule that the method binds by under 3kT. They haven't been checked against measurements, and aren't rates of growth or etching.", "tables": [{"of": "From the gas over saddle 3. It's for a free site and an ideal gas at 1 Torr, and holds while adsorbed molecules mostly desorb again. None is given where they would mostly fill the site. The products lie above this saddle, so the whole step can be far slower.", "rates": [{"celsius": 150, "log10_per_second": {"r²SCAN+rVV10": 2.8, "HSE06-D3(BJ)": 3.2, "rev-vdW-DF2": 2.4, "RPBE": -6.2, "ωB97M-V": 1.8}, "spread_in_decades": 1.4}, {"celsius": 250, "log10_per_second": {"r²SCAN+rVV10": 2.4, "HSE06-D3(BJ)": 2.7, "rev-vdW-DF2": 2.0, "RPBE": -4.9, "ωB97M-V": 1.6}, "spread_in_decades": 1.1}, {"celsius": 350, "log10_per_second": {"r²SCAN+rVV10": 2.1, "HSE06-D3(BJ)": 2.3, "rev-vdW-DF2": 1.8, "RPBE": -4.0, "ωB97M-V": 1.4}, "spread_in_decades": 0.9}]}, {"of": "Backwards from the path's end over saddle 3. The molecule can desorb instead, so this doesn't rank gases by how readily they react.", "rates": [{"celsius": 150, "log10_per_second": {"r²SCAN+rVV10": 2.2, "HSE06-D3(BJ)": 2.3, "rev-vdW-DF2": 1.5, "RPBE": null, "ωB97M-V": 1.1}, "spread_in_decades": 1.2}, {"celsius": 250, "log10_per_second": {"r²SCAN+rVV10": 4.0, "HSE06-D3(BJ)": 4.1, "rev-vdW-DF2": 3.4, "RPBE": null, "ωB97M-V": 3.1}, "spread_in_decades": 1.0}, {"celsius": 350, "log10_per_second": {"r²SCAN+rVV10": 5.2, "HSE06-D3(BJ)": 5.3, "rev-vdW-DF2": 4.8, "RPBE": null, "ωB97M-V": 4.5}, "spread_in_decades": 0.8}]}]}, "notes": ["Where two minima follow each other on the path, the saddle between them wasn't located. They can differ in conformation or in bonding."], "states": {"about": "All of these are r²SCAN+rVV10's, unless a key names another method. An atom's number is its place in the cell, and a bonded neighbour is any atom within about 1.3 times the sum of the covalent radii, which at a saddle can be a mere contact. Energies count from the surface before the step, with any arriving gas far away. An imaginary wavenumber is from DFT's curvature along a direction that the optimiser's model gave, so its size is a lower limit. Stiff vibrations are the harmonic ones above 1300 cm⁻¹, of the atoms around the reacting bonds alone. A slab's gap and edges are those of the whole thin slab at its k-points, surface states and underside included, so they aren't the material's own. Where a molecule has no bound empty level, its LUMO is a state of its box. The dipole is the whole cell's, and is positive where its positive end is on top.", "in_order": [{"state": "the surface before the step", "is": "a minimum", "lengths_Å": {"F91–In22": 2.13}, "bonded_neighbours_Å": {"In22": "F41 2.08, F42 2.08, F74 2.09, F86 2.09, F88 2.10, F91 2.13", "F91": "In24 2.12, In22 2.13"}, "bader_charges_e": {"In22": 2.23, "F91": -0.73}, "gap_eV": {"r²SCAN+rVV10": 4.74, "HSE06-D3(BJ)": 6.19}, "band_edges_from_the_vacuum_eV": {"r²SCAN+rVV10": {"highest_filled": -9.61, "lowest_empty": -4.86}, "HSE06-D3(BJ)": {"highest_filled": -10.72, "lowest_empty": -4.54}}, "dipole_e_Å": -0.01}, {"state": "the arriving gas", "is": "a molecule of SiC₂H₇Cl", "lengths_Å": {"Si97–H98": 1.48}, "bonded_neighbours_Å": {"Si97": "H98 1.48, C100 1.86, C104 1.86, Cl99 2.07", "H98": "Si97 1.48"}, "bader_charges_e": {"Si97": 2.92, "H98": -0.7}, "homo_lumo_gap_eV": {"r²SCAN+rVV10": 7.35, "HSE06-D3(BJ)": 7.63}}, {"state": "the adsorbed complex", "is": "a minimum off the path, the lowest that was found with the gas whole, which may lie at another site", "energy_eV": -0.53, "lengths_Å": {"Si97–H98": 1.51, "H98–In23": 2.13, "Si97–In23": 3.45}, "bonded_neighbours_Å": {"In23": "F87 2.10, F85 2.10, F83 2.10, F68 2.11, F88 2.11, F92 2.18, H98 2.13", "Si97": "H98 1.51, C100 1.85, C104 1.85, Cl99 2.06", "H98": "Si97 1.51, In23 2.13"}, "bader_charges_e": {"In23": 2.2, "Si97": 2.92, "H98": -0.67, "sum over the atoms from the gas": 0.11}, "gap_eV": {"r²SCAN+rVV10": 3.24, "HSE06-D3(BJ)": 4.17}, "dipole_e_Å": 0.11, "other_bonds_since_the_reactants": "In23–H98 formed"}, {"state": "the path's start", "is": "a minimum", "energy_eV": -0.44, "lengths_Å": {"H98–In22": 2.15, "Si97–F91": 2.94, "Si97–H98": 1.5, "F91–In22": 2.22}, "bonded_neighbours_Å": {"In22": "F86 2.09, F74 2.09, F41 2.10, F88 2.10, F42 2.11, F91 2.22, H98 2.15", "F91": "In24 2.09, In22 2.22", "Si97": "H98 1.50, C104 1.85, C100 1.85, Cl99 2.06", "H98": "Si97 1.50, In22 2.15"}, "bader_charges_e": {"In22": 2.2, "F91": -0.75, "Si97": 2.92, "H98": -0.68, "sum over the atoms from the gas": 0.09}, "gap_eV": {"r²SCAN+rVV10": 3.23, "HSE06-D3(BJ)": 4.16}, "dipole_e_Å": 0.21}, {"state": "saddle 1", "is": "a saddle", "energy_eV": -0.34, "lengths_Å": {"H98–In22": 1.96, "Si97–F91": 2.79, "Si97–H98": 1.52, "F91–In22": 2.85}, "angles_deg": {"Si97–H98–In22": 156, "F91–In22–H98": 57, "H98–Si97–F91": 61, "In22–F91–Si97": 74}, "imaginary_wavenumber_per_cm": 57, "bonded_neighbours_Å": {"In22": "H98 1.96, F86 2.04, F42 2.08, F41 2.08, F74 2.09, F88 2.10", "F91": "In24 2.01", "Si97": "H98 1.52, C104 1.84, C100 1.84, Cl99 2.06", "H98": "Si97 1.52, In22 1.96"}, "bader_charges_e": {"In22": 2.17, "F91": -0.77, "Si97": 2.92, "H98": -0.65}, "gap_eV": {"r²SCAN+rVV10": 3.37, "HSE06-D3(BJ)": 4.31}, "dipole_e_Å": 0.27}, {"state": "intermediate 1", "is": "a minimum", "energy_eV": -0.39, "lengths_Å": {"H98–In22": 1.94, "Si97–F91": 2.71, "Si97–H98": 1.53, "F91–In22": 3.52}}, {"state": "saddle 2", "is": "a saddle", "energy_eV": -0.37, "lengths_Å": {"H98–In22": 1.89, "Si97–F91": 2.2, "Si97–H98": 1.54, "F91–In22": 3.51}, "angles_deg": {"Si97–H98–In22": 154, "F91–In22–H98": 35, "H98–Si97–F91": 71, "In22–F91–Si97": 67}, "imaginary_wavenumber_per_cm": 53, "bonded_neighbours_Å": {"In22": "H98 1.89, F42 2.05, F41 2.05, F86 2.06, F88 2.10, F74 2.11", "F91": "In24 2.03, Si97 2.20", "Si97": "H98 1.54, C104 1.85, C100 1.85, Cl99 2.13, F91 2.20", "H98": "Si97 1.54, In22 1.89"}, "bader_charges_e": {"In22": 2.14, "F91": -0.78, "Si97": 2.92, "H98": -0.64}, "gap_eV": {"r²SCAN+rVV10": 2.84, "HSE06-D3(BJ)": 3.78}, "dipole_e_Å": 0.06}, {"state": "intermediate 2", "is": "a minimum", "energy_eV": -0.63, "lengths_Å": {"H98–In22": 2.08, "Si97–F91": 1.65, "Si97–H98": 1.51, "F91–In22": 3.73}, "bonded_neighbours_Å": {"In22": "F88 2.03, F42 2.05, F41 2.05, F86 2.06, F74 2.11, H98 2.08", "F91": "Si97 1.65, In24 2.25", "Si97": "H98 1.51, F91 1.65, C100 1.83, C104 1.83", "H98": "Si97 1.51, In22 2.08"}, "bader_charges_e": {"In22": 2.17, "F91": -0.86, "Si97": 3.01, "H98": -0.68}, "gap_eV": {"r²SCAN+rVV10": 2.42, "HSE06-D3(BJ)": 3.4}, "dipole_e_Å": 0.38, "other_bonds_since_the_reactants": "In23–Cl99 formed, and Si97–Cl99 parted"}, {"state": "intermediate 3", "is": "a minimum", "energy_eV": -0.37, "lengths_Å": {"H98–In22": 1.87, "Si97–F91": 2.0, "Si97–H98": 1.57, "F91–In22": 3.49}}, {"state": "saddle 3", "is": "a saddle", "energy_eV": -0.25, "lengths_Å": {"H98–In22": 1.8, "Si97–F91": 1.78, "Si97–H98": 1.78, "F91–In22": 3.36}, "angles_deg": {"Si97–H98–In22": 148, "F91–In22–H98": 36, "H98–Si97–F91": 76, "In22–F91–Si97": 78}, "imaginary_wavenumber_per_cm": 59, "bonded_neighbours_Å": {"In22": "H98 1.80, F42 2.08, F41 2.08, F86 2.11, F88 2.13, F74 2.15", "F91": "Si97 1.78, In24 2.14", "Si97": "H98 1.78, F91 1.78, C100 1.85, C104 1.86, Cl99 2.13", "H98": "Si97 1.78, In22 1.80"}, "bader_charges_e": {"In22": 2.06, "F91": -0.85, "Si97": 2.97, "H98": -0.5}, "gap_eV": {"r²SCAN+rVV10": 2.64, "HSE06-D3(BJ)": 3.58}, "dipole_e_Å": 0.05}, {"state": "the path's end", "is": "a minimum", "energy_eV": -1.03, "lengths_Å": {"H98–In22": 1.71, "Si97–F91": 1.66, "Si97–H98": 3.97, "F91–In22": 3.95}, "bonded_neighbours_Å": {"In22": "H98 1.71, F42 2.11, F41 2.12, F86 2.17, F88 2.18, F74 2.21", "F91": "Si97 1.66, In24 2.24", "Si97": "F91 1.66, C100 1.84, C104 1.84, Cl99 2.04", "H98": "In22 1.71"}, "bader_charges_e": {"In22": 1.9, "F91": -0.87, "Si97": 3.05, "H98": -0.32}, "gap_eV": {"r²SCAN+rVV10": 3.13, "HSE06-D3(BJ)": 4.03}, "dipole_e_Å": 0.3}, {"state": "the surface after the step", "is": "a minimum", "lengths_Å": {"H98–In22": 1.72}, "stiff_vibrations_per_cm": [1817], "bonded_neighbours_Å": {"In22": "H98 1.72, F42 2.10, F41 2.12, F88 2.18, F86 2.19, F74 2.20", "H98": "In22 1.72"}, "bader_charges_e": {"In22": 1.9, "H98": -0.32}, "gap_eV": {"r²SCAN+rVV10": 3.18, "HSE06-D3(BJ)": 4.08}, "band_edges_from_the_vacuum_eV": {"r²SCAN+rVV10": {"highest_filled": -7.98, "lowest_empty": -4.8}, "HSE06-D3(BJ)": {"highest_filled": -8.55, "lowest_empty": -4.47}}, "dipole_e_Å": 0.0}, {"state": "the leaving gas", "is": "a molecule of SiC₂H₆ClF", "lengths_Å": {"Si97–F91": 1.6}, "bonded_neighbours_Å": {"F91": "Si97 1.60", "Si97": "F91 1.60, C100 1.84, C104 1.84, Cl99 2.06"}, "bader_charges_e": {"F91": -0.87, "Si97": 3.08}, "homo_lumo_gap_eV": {"r²SCAN+rVV10": 7.41, "HSE06-D3(BJ)": 7.7}}]}, "structures": {"about": "Positions in Å of the reacting groups and the atoms that hold them, with the vacuum along +z. The minima and saddles are r²SCAN+rVV10's. The slab is periodic in its plane, so two bonded atoms may be printed a cell apart.", "the path's start": "In22 2.00 -0.13 15.01; In24 4.40 -2.54 14.83; F41 0.39 1.11 15.54; F42 1.43 0.59 13.12; F74 3.31 1.37 15.66; F86 3.35 -1.10 13.74; F88 0.45 -1.54 14.81; F91 3.47 -1.29 16.22; Si97 1.59 -0.84 18.43; H98 1.27 -0.47 17.00; Cl99 -0.13 -0.25 19.40; C100 1.76 -2.68 18.56; H101 1.83 -2.97 19.61; H102 0.89 -3.18 18.13; H103 2.65 -3.01 18.03; C104 3.02 0.17 19.02; H105 3.92 -0.10 18.47; H106 2.82 1.23 18.85; H107 3.18 0.02 20.08", "saddle 1": "In22 1.92 -0.08 14.95; In24 4.49 -2.55 14.90; F41 0.33 1.08 15.60; F42 1.43 0.66 13.07; F74 3.31 1.33 15.64; F86 3.34 -1.11 13.89; F88 0.41 -1.51 14.66; F91 3.97 -1.39 16.44; Si97 1.84 -1.02 18.22; H98 1.61 -0.84 16.73; Cl99 -0.06 -0.64 18.91; C100 2.23 -2.79 18.56; H101 2.18 -2.96 19.64; H102 1.48 -3.43 18.08; H103 3.22 -3.05 18.19; C104 2.99 0.29 18.82; H105 3.98 0.15 18.37; H106 2.62 1.28 18.56; H107 3.08 0.23 19.91", "saddle 2": "In22 1.86 -0.03 14.88; In24 4.53 -2.59 14.95; F41 0.27 1.06 15.58; F42 1.47 0.72 13.01; F74 3.28 1.35 15.62; F86 3.48 -1.01 14.08; F88 0.39 -1.49 14.55; F91 4.27 -1.74 16.78; Si97 2.38 -1.43 17.87; H98 2.14 -1.15 16.38; Cl99 0.33 -1.05 18.27; C100 2.52 -3.19 18.42; H101 2.33 -3.21 19.49; H102 1.74 -3.79 17.95; H103 3.50 -3.63 18.21; C104 3.26 -0.06 18.74; H105 4.34 -0.22 18.75; H106 3.05 0.89 18.25; H107 2.89 0.01 19.77", "saddle 3": "In22 1.87 -0.09 15.03; In24 4.52 -2.63 14.84; F41 0.22 1.04 15.60; F42 1.48 0.61 13.12; F74 3.33 1.37 15.60; F86 3.47 -1.06 14.06; F88 0.35 -1.52 14.62; F91 4.36 -1.60 16.70; Si97 3.28 -1.06 18.02; H98 2.27 -0.96 16.56; Cl99 1.99 0.52 18.61; C100 2.52 -2.65 18.58; H101 2.45 -2.63 19.67; H102 1.51 -2.78 18.18; H103 3.13 -3.50 18.29; C104 4.79 -0.52 18.97; H105 5.54 -1.31 19.01; H106 5.24 0.35 18.49; H107 4.51 -0.23 19.99", "the path's end": "In22 1.85 -0.14 15.17; In24 4.54 -2.67 14.78; F41 0.13 1.04 15.60; F42 1.53 0.54 13.21; F74 3.26 1.52 15.60; F86 3.59 -1.00 14.20; F88 0.30 -1.53 14.52; F91 4.71 -2.18 16.97; Si97 4.99 -3.07 18.34; H98 2.12 -0.89 16.69; Cl99 4.53 -1.75 19.82; C100 3.81 -4.47 18.30; H101 3.89 -5.06 19.22; H102 2.78 -4.11 18.22; H103 4.04 -5.12 17.45; C104 6.78 -3.49 18.36; H105 6.95 -4.42 17.81; H106 7.39 -2.71 17.90; H107 7.12 -3.63 19.39"}, "notes_on_the_results": {"doubts": ["By intermediate 2, In23–Cl99 formed, and Si97–Cl99 parted too. The equation doesn't show that, and the energies include it.", "This path leaves the surface 0.10 eV above its lowest form, so its reaction energy, and any rise to its products, overstate what the exchange has to cost."]}, "run_times": ["search for a molecule's low forms with the learned potential OrbMol-v2, 2 runs (11 atoms): 16 to 19 s each on 8 vCPUs (AMD EPYC).", "search for the step's paths with the learned potential PET-MAD and D3(BJ) (107 atoms): 5,629 s on 16 vCPUs (AMD EPYC).", "r²SCAN+rVV10 relaxation, with the learned potential PET-MAD choosing the steps, 15 runs (96 to 107 atoms): 27 to 137 s each on 16 vCPUs (AMD EPYC, AMD EPYC 9755, Intel Xeon).", "r²SCAN+rVV10 single point, with a search for lower electronic states, 23 runs (96 to 107 atoms): 42 to 153 s each on 16 vCPUs (AMD EPYC, AMD EPYC 9755, Intel Xeon, Intel Xeon 6975P-C).", "r²SCAN+rVV10 relaxation of a molecule in the DFT code, with the learned potential PET-MAD choosing the steps, 3 runs (11 atoms): 21 to 26 s each on 8 vCPUs (AMD EPYC).", "r²SCAN+rVV10 single point of a molecule in the DFT code, with a search for lower electronic states, 5 runs (11 atoms): 28 to 47 s each on 8 vCPUs (AMD EPYC, AMD EPYC 9755).", "r²SCAN+rVV10 search for saddles and their ends in the DFT code, with the learned potential PET-MAD choosing the steps (107 atoms): 2,503 s on 16 vCPUs (Intel Xeon).", "rev-vdW-DF2 single point of a molecule in the DFT code, with a search for lower electronic states, 4 runs (11 atoms): 21 to 32 s each on 8 vCPUs (AMD EPYC).", "RPBE single point of a molecule in the DFT code, with a search for lower electronic states, 4 runs (11 atoms): 11 to 16 s each on 8 vCPUs (AMD EPYC).", "HSE06-D3(BJ) single point of a molecule in the DFT code, with a search for lower electronic states, 4 runs (11 atoms): 25 to 35 s each on 8 vCPUs (AMD EPYC).", "ωB97M-V single point of a molecule in the DFT code, with a search for lower electronic states, 2 runs (11 atoms): 68 to 90 s each on 8 vCPUs (AMD EPYC).", "rev-vdW-DF2 single point, with a search for lower electronic states, 4 runs (96 to 107 atoms): 25 to 77 s each on 16 vCPUs (AMD EPYC, AMD EPYC 9755, Intel Xeon 6975P-C).", "RPBE single point, with a search for lower electronic states, 4 runs (96 to 107 atoms): 19 to 55 s each on 16 vCPUs (AMD EPYC, AMD EPYC 9755).", "HSE06-D3(BJ) single point, with a search for lower electronic states, 2 runs (96 atoms): 14 to 15 s each on one H200.", "ωB97M-V single point, with a search for lower electronic states, 2 runs (96 atoms): 20 to 21 s each on one H200.", "rev-vdW-DF2 single points on 7 structures in the DFT code, with a search for lower electronic states (107 atoms): 722 s on 16 vCPUs (Intel Xeon).", "RPBE single points on 7 structures in the DFT code, with a search for lower electronic states (107 atoms): 452 s on 16 vCPUs (Intel Xeon).", "HSE06-D3(BJ) single points on 7 structures in the DFT code, with a search for lower electronic states (107 atoms): 107 s on one H100.", "ωB97M-V single points on 7 structures in the DFT code, with a search for lower electronic states (107 atoms): 191 s on one H100.", "r²SCAN+rVV10 force constants by finite differences in the DFT code, 9 runs (96 to 107 atoms): 266 to 2,498 s each on 16 vCPUs (AMD EPYC, AMD EPYC 9755, Intel Xeon, Intel Xeon 6975P-C).", "r²SCAN+rVV10 force constants by finite differences in the DFT code, 2 runs (11 atoms): 246 to 350 s each on 8 vCPUs (AMD EPYC).", "search for bound states with the learned potential PET-MAD and D3(BJ) (107 atoms): 396 s on 16 vCPUs (AMD EPYC).", "HSE06-D3(BJ) single point, with a search for lower electronic states, 2 runs (96 to 107 atoms): 13 to 14 s each on one H100.", "ωB97M-V single point, with a search for lower electronic states, 2 runs (96 to 107 atoms): 26 to 27 s each on one H100.", "search for low forms with the learned potential PET-MAD and D3(BJ), 3 runs (92 to 96 atoms): 698 to 2,115 s each on 16 vCPUs (AMD EPYC, Intel Xeon).", "search for low forms with the learned potential PET-MAD and D3(BJ) (96 atoms): 1,426 s on 32 vCPUs (AMD EPYC).", "r²SCAN+rVV10 relaxation of a molecule in the DFT code, with the learned potential OrbMol-v2 choosing the steps, 2 runs (11 atoms): 19 to 21 s each on 16 vCPUs (AMD EPYC).", "a run of the DFT code that needed more memory, 2 runs (11 atoms): 24 to 52 s each on 8 vCPUs (AMD EPYC).", "ωB97M-V single point of a molecule in the DFT code, with a search for lower electronic states (11 atoms): 19 s on one H100.", "ωB97M-V single point of a molecule in the DFT code, with a search for lower electronic states (11 atoms): 19 s on one H200."]}